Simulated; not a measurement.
{"formula": "Pd5Te6", "space_group": "C2/m", "property": "optical response and colour of a metal", "method": {"name": "r²SCAN", "program": "dft", "known_error": "In our tests on 21 metals, its reflectance near 633 nm missed the measured one by 4 percentage points in the median, but by 19 to 28 in copper, TiN and AuAl₂, and in an earlier test by 38 in VN."}, "notes": ["The spectrum is that of independent particles, without local fields or spin–orbit coupling. The free electrons' damping isn't calculated, but taken as 0.1 eV. The transitions between bands are smeared by 0.1 eV, and their lifetimes, which would smooth peaks and dips, are left out.", "A reflectance is a flat surface's at normal incidence, and the colour is that of its mirror reflection in daylight. They and ε are means over polarisations. The film is free-standing and has that mean ε, and the sunlight is AM1.5G. The sphere is far smaller than the wavelength, and a value for a range is a mean over photon energy.", "The lowest plasmon is taken as the first energy at which ε₁ rises through zero with an ε₂ under 2, or under 5 if that zero is sharp. The strongest peak of energy loss can lie far higher. Over 8 eV ε₁ often grazes zero, so the plasmon can be many eV wide, and another zero could have counted. Its energy hasn't been tested against measurement."], "structure": {"cell": {"a": 6.921, "b": 11.769, "c": 6.808, "beta": 109.24}, "sites": [["Pd", "2a", 0, 0, 0], ["Pd", "4g", 0, 0.338, 0], ["Pd", "4h", 0, 0.1716, 0.5], ["Te", "4i", 0.2378, 0, 0.7619], ["Te", "8j", 0.2319, 0.1764, 0.2401]], "relaxed_in": "r²SCAN", "starting_structure": "a calculated one from the Alexandria database"}, "values": {"unscreened_plasma_energy_of_free_electrons_eV": 4.31, "least_unscreened_plasma_energy_over_polarisations_eV": 4.12, "polarisation_of_plasmon_and_onset": "none, as they are those of the mean ε", "lowest_plasmon_eV": 16.37, "interband_onset_eV": null, "reflectance_percent": {"450 nm": 59, "550 nm": 76, "633 nm": 80, "650 nm": 80}, "permittivity_at_633_nm": {"ε1": -17, "ε2": 9.7}, "interband_ε2": {"0.5 eV": 140, "0.75 eV": 76, "1 eV": 49, "1.25 eV": 31, "1.5 eV": 20, "2 eV": 8.9, "3 eV": 4.5, "5 eV": 6.3}, "plasmonic_quality_−ε1/ε2_at_633_nm": 1.7, "colour_CIELAB": {"L*": 90, "a*": -2, "b*": 13, "C*": 13}, "sunlight_absorbed_by_an_opaque_piece_percent": 24, "daylight_through_a_10_nm_film_percent": 40, "width_of_hyperbolic_range_eV": 0.0, "absorption_of_a_small_sphere_in_water_um2_per_um3": {"400 to 700 nm": 33, "700 to 1350 nm": 2.6}, "mean_interband_ε2_from_800_to_2500_nm": 56}, "ground_state": {"method": "r²SCAN", "program": "dft", "energy_above_hull_meV_per_atom": 76, "magnetic_order": "none"}, "notes_on_the_results": {"notes": ["The DFT code found the electrons' ground state again for the spectrum, with its own PAW datasets, at the structure that an earlier build had relaxed. The spectrum's ε₁ includes, at each photon energy, the part from the empty bands above those that are summed, and from the atoms' cores where their datasets allow that.", "The free electrons' plasma energy is 4.31 eV (4.5 along b, 4.3 at 32° from a and 4.1 at 51° from c). The mean ε₁ first rises through zero at 3.67 eV, but with an ε₂ of 4.8 that is too damped to count as a plasmon. With such a loss a zero counts only if its width is under a fifth of its energy, and this one's width is 2.82 eV. The lowest zero that is sharp, or has little loss, is the plasmon at 16.37 eV.", "Up to 8 eV, the mean ε₂ of the transitions between bands has a local peak of 8.4 at 4.6 eV. It is already over 1 at 0.3 eV, the lowest energy that is looked at, so no onset is given. A clear window, in which it stays under 1 just above the plasmon, is looked for only where the plasmon lies under 5 eV.", "At 633 nm, depending on the polarisation, the reflectance runs from 76 to 81%, a contrast of 5 points.", "Between 0.5 and 5 eV, a small sphere of it in water absorbs with its most prominent peak at 3.00 eV, where its cross-section for each volume is 70 μm² per μm³ and ε is −2.8 + 4.0i for the polarisation that absorbs most. The sphere's plasmon needs ε₁ near −3.5 and a small ε₂.", "From 6.89 eV to 7.19 eV, ε₁ is negative for one polarisation and positive for another, and that is the widest of several such stretches. But to count as hyperbolic it has to be larger in size than ε₂ in both, and no such range is 0.05 eV wide. Within that stretch it comes nearest at 7.02 eV, where ε is −0.35 + 2.9i at 7° from a and 0.34 + 2.7i along b."]}, "run_times": {"this_property": ["r²SCAN single point with independent-particle optics (11 atoms, 294 k-points, 100 empty bands, k·p interpolation between the k-points): 4.0 min on 16 vCPUs (Intel Xeon)."]}}